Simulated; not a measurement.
{"formula": "Bi2CdS4", "space_group": "C2/m", "property": "an insulator's band gap by Slater's half-occupation idea, a semilocal stand-in for GW", "method": {"name": "the DFT-1/2 method, starting from the crystal as relaxed in r²SCAN+rVV10", "program": "VASP 6.6.1; Quantum ESPRESSO 7.5 for the free atoms' tabulated potentials", "run_in": "PBEsol-1/2", "in_general": "Ferreira, Marques and Teles's method (2008) adds to PBEsol the change in an atom's potential on losing half an electron, cut off to give the widest gap. It is self-consistent, without spin–orbit coupling. Quantum ESPRESSO's atomic code gives that change in the potential, and VASP the levels. Our own scripts trim the change, add it to the PAW data, choose the shells and radii, and find the band edges.", "caveats": ["Its base functional and its rule for d shells were kept here partly because the alternatives overshot measured gaps further, and this crystal may have been among those compared."]}, "notes": ["In plain PBEsol, the valence top's projection on the atoms' orbitals is 75% S p and 17% Bi s. Half an electron was taken from S 3p."], "caution": "Some of these results are doubtful; see the notes after them.", "structure": {"cell": {"a": 13.032, "b": 3.976, "c": 14.695, "beta": 116.31}, "sites": [["Bi", "4i", 0.2157, 0, 0.3683], ["Bi", "4i", 0.3485, 0, 0.1414], ["Cd", "2a", 0, 0, 0], ["Cd", "2c", 0, 0, 0.5], ["S", "4i", 0.0054, 0, 0.1762], ["S", "4i", 0.1761, 0, 0.6828], ["S", "4i", 0.3348, 0, 0.9573], ["S", "4i", 0.3933, 0, 0.5565]], "relaxed_in": "r²SCAN+rVV10", "starting_structure": "a calculated one from the Open Quantum Materials Database"}, "values": {"band_gap_in_PBEsol-1/2_in_eV": 2.45, "excess_of_the_least_direct_gap_over_the_band_gap_in_PBEsol-1/2_in_eV": 0.1}, "notes_on_the_results": {"notes": ["Band gap in PBEsol-1/2, by VASP, on the structure that r²SCAN+rVV10 gave: 2.45 eV, indirect, from a point near k = (0, 0.36, 0) to a point near k = (0.67, 0, 0). The least direct gap is 2.55 eV, at a point near k = (0.71, 0, −0.07). Here k is in the reciprocal axes of the conventional cell.", "The radius was scanned on a coarser k-mesh, where plain PBEsol gives a gap of 1.25 eV. With S 3p's potential cut off at 1.57, 1.83 and 2.14 Å, the gap is 2.27, 2.45 and 2.32 eV, so 1.85 Å was taken, at the peak of a curve through those.", "With the correction, the projection is 74% S p and 16% Bi s at the valence top, and 55% Bi p, 19% S s and 11% Cd s at the conduction bottom. The tin and lead chalcogenides that we tested have such a top too, and their gaps came out too wide by about 0.6 eV or more, partly for want of spin–orbit coupling.", "Band gap in r²SCAN+rVV10 itself, by our DFT code in the ground state: 1.62 eV, indirect, from a point near k = (0.01, 0.19, 0.01) to a point near k = (0.67, 0, 0)."], "on_the_method": {"caveats": ["With the correction, the projection is 74% S p and 16% Bi s at the valence top, and 55% Bi p, 19% S s and 11% Cd s at the conduction bottom. The tin and lead chalcogenides that we tested have such a top too, and their gaps came out too wide by about 0.6 eV or more, partly for want of spin–orbit coupling."]}}, "run_times": {"this_calculation": ["VASP, PBEsol-1/2 ground state and band-edge search, with the coarser runs that choose the correction (14 atoms, 36 k-points): 13 min on 16 vCPUs (AMD EPYC)."]}}